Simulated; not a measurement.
{"formula": "LaMnNiGe2", "space_group": "I-4m2", "property": "relaxed structure and formation energy", "method": {"name": "r²SCAN", "program": "dft", "known_error": "On magnetic metals in our tests, it missed measured formation enthalpies by 0.08 eV per atom and volumes by 2% on average. Its competing phases and elements may have used any of our builds. Put on one zero, their energies agreed within 0.13 meV per atom in nine of ten, but about one magnetic run in fifty ended in another state."}, "notes": ["A learned potential took the relaxation's first steps, and DFT finished it. No distortion of lower symmetry was looked for, except any that an order of spins or orbitals brings, so the crystal may be unstable against one.", "The hull is built from a list of measured and predicted phases of these elements, in the same method. Most of those were relaxed by a learned potential and then loosely by DFT, which in a few left the potential's cell as it was.", "In our tests the cohesive energies of 22 transition metals missed by 0.4 eV per atom on average, and a compound carries its elements' errors in proportion.", "The states at the Fermi level are averaged over about 0.1 eV.", "Our list of phases has no other structure of this formula, so none was compared.", "r²SCAN can give a metal moments that are too large, or that the real one lacks, and can choose the wrong order."], "structure": {"cell": {"a": 4.207, "c": 10.397}, "sites": [["La", "2a", 0, 0, 0], ["Mn", "2c", 0, 0.5, 0.25], ["Ni", "2d", 0, 0.5, 0.75], ["Ge", "4e", 0, 0, 0.3743]], "relaxed_in": "r²SCAN", "before_relaxation": {"source": "a calculated one from the Alexandria database", "space_group": "I-4m2", "cell": {"a": 4.213, "c": 10.356}, "sites": [["La", "2a", 0, 0, 0], ["Mn", "2c", 0, 0.5, 0.25], ["Ni", "2d", 0, 0.5, 0.75], ["Ge", "4e", 0, 0, 0.3725]]}}, "values": {"formation_energy_eV_per_atom": -0.669, "energy_above_hull_meV_per_atom": 19, "cohesive_energy_eV_per_atom": 4.58, "band_gap_eV": 0.0, "states_at_fermi_level_per_eV_per_atom": 0.36, "unenhanced_sommerfeld_coefficient_mJ_per_K2_per_mol_of_atoms": 0.84, "density_g_per_cm3": 7.18, "volume_Å3_per_atom": 18.4, "magnetic_order": "ferromagnetic", "kind_of_order_is_decided_in_this_method": true, "net_moment_μB_per_formula_unit": 4.14, "dimensions_of_bonding": 3, "is_polar": false, "nearest_neighbours_Å": {"Mn–Ge": 2.47, "Ni–Ge": 2.47, "La–Ge": 3.25}, "neighbours": {"La": "8 Ge at 3.25 Å, 4 Mn at 3.34 Å and 4 Ni at 3.34 Å [2 more Ge at 3.89 Å]", "Mn": "4 Ge at 2.47 Å, 4 Ni at 2.97 Å and 4 La at 3.34 Å", "Ni": "4 Ge at 2.47 Å, 4 Mn at 2.97 Å and 4 La at 3.34 Å", "Ge": "2 Mn at 2.47 Å, 2 Ni at 2.47 Å, 1 Ge at 2.61 Å and 4 La at 3.25 Å [1 more La at 3.89 Å]"}, "lowest_mixture_of_other_formulas": [{"formula": "LaNiGe2", "space_group": "Cmcm", "share_of_atoms": 0.533, "formation_energy_eV_per_atom": -0.809, "structure_is_from": "the Materials Project"}, {"formula": "LaMn2Ge2", "space_group": "I4/mmm", "share_of_atoms": 0.333, "formation_energy_eV_per_atom": -0.653, "structure_is_from": "the Materials Project"}, {"formula": "MnNi", "space_group": "Pm-3m", "share_of_atoms": 0.133, "formation_energy_eV_per_atom": -0.292, "structure_is_from": "the Materials Project"}], "energy_above_that_mixture_meV_per_atom": 19}, "notes_on_the_results": {"notes": ["The formation energy is relative to double hcp La, antiferromagnetic δ-Mn (lower in r²SCAN than its usual form), ferromagnetic fcc Ni and diamond Ge."]}, "run_times": {"relaxation_and_ground_state": ["The learned potential PET-OMat, first guess at the structure, which DFT may not use (5 atoms): 9 s on 4 vCPUs (AMD EPYC).", "r²SCAN single point, 7 runs (spin-polarised): from 8 s (5 atoms, 128 k-points) to 36 s (10 atoms, 256 k-points, light settings) on 4 vCPUs (AMD EPYC), summing to 2.2 min.", "r²SCAN single point, 3 runs (spin-polarised): from 13 s (10 atoms, 486 k-points) to 32 s (10 atoms, 288 k-points, light settings) on 16 vCPUs, summing to 60 s.", "r²SCAN relaxation (5 atoms, 400 k-points, spin-polarised, 5 steps): 25 s on 4 vCPUs (AMD EPYC).", "r²SCAN relaxation (10 atoms, 196 k-points, spin-polarised, 5 steps): 13 s on 16 vCPUs (AMD EPYC).", "r²SCAN single point with band energies (5 atoms, 972 k-points, bands at 210 k-points, spin-polarised): 15 s on 16 vCPUs (AMD EPYC).", "Together these used 34 vCPU-minutes."]}}